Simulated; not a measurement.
{"formula": "CsBeP", "space_group": "C2/m", "property": "refractive index and optical absorption", "method": {"name": "r²SCAN+rVV10 by independent particles, moved to HSE06's gap, without excitons, local fields, phonons or spin–orbit coupling", "program": "dft", "known_error": "In our tests on 54 crystals with direct gaps over 1.2 eV, it missed the refractive index measured below the gap by 3% on average, while Abbe numbers were about a quarter too high, and absorption near the edge was often only half the measured."}, "notes": ["The onsets share the error of HSE06's gap. In our tests on 150 semiconductors to which it gave 1 to 4 eV, HSE06 missed the measured gap by 0.3 eV on average, and was up to about 1 eV too narrow in ionic ones.", "Coordinates of k are in the reciprocal axes of the conventional cell.", "The remaining notes are on the crystal's structure and ground state.", "The gap in r²SCAN+rVV10 is typically 20 to 30% too narrow, by our tests."], "caution": "Some of these results are doubtful; see the notes after them.", "structure": {"cell": {"a": 13.701, "b": 3.756, "c": 6.509, "beta": 107.32}, "sites": [["Cs", "4i", 0.0899, 0, 0.3121], ["Be", "4i", 0.215, 0, 0.9223], ["P", "4i", 0.3541, 0, 0.1854]], "relaxed_in": "r²SCAN+rVV10", "starting_structure": "a calculated one from the Open Quantum Materials Database"}, "values": {"refractive_index_at_long_wavelengths": 2.36, "electronic_permittivity": 5.58, "refractive_index_at_589_nm": 2.59, "refractive_index_at_589_nm_by_polarisation": {"at 30° from c": 2.25, "at 47° from a": 2.66, "along b": 2.83}, "birefringence_at_long_wavelengths": 0.373, "birefringence_at_589_nm": 0.574, "abbe_number": null, "onset_of_direct_absorption_at_1_per_μm_eV": 2.8, "onset_above_band_gap_eV": 0.32, "onset_of_direct_absorption_at_10_per_μm_eV": 2.93, "direct_absorption_at_589_nm_per_μm": 0, "efficiency_of_an_ideal_solar_cell_0.5_μm_thick_by_direct_absorption_percent": 6.1}, "ground_state": {"method": "r²SCAN+rVV10", "program": "dft", "energy_above_hull_meV_per_atom": 0, "magnetic_order": "none"}, "notes_on_the_results": {"notes": ["Every transition is moved up by 0.40 eV, which makes the least direct gap 2.80 eV, as in HSE06. The band gap in HSE06 is 2.48 eV, and without phonons nothing is absorbed between the two.", "The transition across r²SCAN+rVV10's least direct gap, at a point near k = (0.58, 0, −0.24), is weak: its Kane energy 2|p|²/m is 0.32 eV, as a mean over polarisations. The first transition at that point whose mean Kane energy is 1 eV or more lies 0.44 eV higher.", "Some polarisation reaches 1 per μm at 2.80 eV, and at 3.00 eV all of them do, a spread of 0.20 eV. The first polarisation lies along b and the last at 23° from c, 90° apart.", "Up to 10 eV, the mean ε₂, smoothed by 0.1 eV, has peaks of 7.1 at 5.4 eV and 6.8 at 6.8 eV.", "The mean index rises by 0.2671 from 656 to 486 nm, for an Abbe number of 6.0, which doesn't count, since with phonons the crystal would absorb some of that light across its indirect gap.", "Sunlight (AM1.5G) offers 6.5 mA/cm² above the band gap of 2.48 eV, of which a film 500 nm thick on a mirror, with no reflection at its front, absorbs 3.1 by direct transitions. With only the radiative loss of a perfect absorber with that gap, a film's efficiency would be 6.1%. With so indirect a gap a real film also absorbs with a phonon's help, as silicon does, and could be far more efficient."]}, "run_times": {"this_property": ["HSE06 single point with band energies (6 atoms, 72 k-points, bands at 7 k-points): 15 s on 16 vCPUs (Intel Xeon).", "r²SCAN+rVV10 single point with independent-particle optics (6 atoms, 120 k-points, 60-point k-mesh for the optics, 46 bands, k·p interpolation between the k-points): 17 s on 4 vCPUs (Intel Xeon).", "r²SCAN+rVV10 single point with independent-particle optics (6 atoms, 120 k-points, 1 k-point for the optics, 12 empty bands): 14 s on 4 vCPUs (Intel Xeon).", "Together these used 6.1 vCPU-minutes."]}}